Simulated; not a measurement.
{"material": "amorphous Si₆₀K₂₁Ca₁₉ oxide", "nominal_atomic_percent": {"Ca": 7.62, "K": 8.42, "O": 59.92, "Si": 24.05}, "how_its_cells_were_made": "The learned potential PET-MAD-S 1.6 cooled 6 melts of about 99 atoms (starting temperature 3400 to 4200 K) at 75 to 92 K/ps, with its pressure corrected to DFT's, to 45% of their starting temperature, and then to 300 K in a few ps. VASP, in r²SCAN+rVV10 without spin, then relaxed each glass's atoms and volume at 0 K. Springs kept the hot anions from pairing. So fast a quench leaves more disorder than a real glass has, and the composition may really crystallise or unmix.", "cell": "Number 1 of 6. One cell's values scatter about the glass's.", "atoms_in_the_cell": {"Ca": 8, "K": 8, "O": 60, "Si": 24}, "structure": {"method": "A learned potential's quench, last relaxed in r²SCAN+rVV10 by our DFT code.", "cubic_cell_side_angstrom": 11.351, "positions_angstrom": {"Ca": [[2.81, 6.65, 10.31], [4.56, 6.91, 5.53], [8.78, 9.03, 3.11], [7.17, 1.17, 5.01], [11.14, 5.72, 9.83], [1.02, 9.3, 9.47], [4.77, 1.25, 1.87], [5.31, 9.65, 2.9]], "K": [[9.01, 6.38, 0.81], [0.95, 8.99, 4.36], [1.15, 4.57, 4.36], [4.39, 9.18, 8.17], [6.4, 1.39, 8.63], [6.29, 9.34, 10.83], [6.29, 5.15, 9.73], [9.12, 10.22, 7.54]], "O": [[3.33, 2.15, 10.19], [10.81, 8.24, 2.19], [3.41, 3.2, 4.96], [9.18, 6.18, 4.74], [8.73, 7.27, 7.13], [9.21, 4.14, 3.07], [2.2, 0.39, 8.39], [10.94, 4.6, 0.41], [10.86, 2.05, 10.94], [2.29, 11.13, 10.89], [6.71, 0.21, 2.01], [9.7, 8.73, 5.12], [5.37, 4.83, 5.02], [2.14, 10.88, 5.82], [8.79, 2.31, 9.28], [10.61, 2.66, 4.73], [1.8, 4.23, 9.58], [8.39, 1.75, 0.5], [5.51, 5.93, 1.15], [2.45, 7.38, 6.06], [11.2, 6.84, 6.24], [6.65, 10.92, 6.85], [10.15, 3.35, 7.26], [3.22, 8.76, 10.49], [9.22, 4.95, 9.25], [8.77, 1.48, 3.12], [4.04, 4.36, 2.71], [3.05, 3.03, 7.56], [3.79, 5.51, 8.49], [6.44, 8.26, 6.25], [3.79, 0.04, 3.67], [5.51, 3.17, 0.8], [1.67, 2.97, 0.66], [4.95, 7.36, 3.4], [8.81, 8.77, 10.96], [9.04, 1.14, 6.2], [6.43, 5.87, 6.89], [4.18, 0.97, 6.21], [7.71, 4.01, 5.17], [0.34, 10.12, 7.57], [7.0, 10.11, 4.38], [9.15, 10.78, 1.46], [11.04, 2.54, 2.18], [6.98, 8.08, 1.96], [11.19, 9.82, 0.06], [7.5, 3.77, 7.64], [1.53, 5.09, 7.06], [4.59, 11.29, 9.52], [5.51, 3.04, 6.67], [1.24, 7.2, 8.54], [4.6, 9.8, 5.52], [1.92, 9.19, 1.41], [4.32, 10.35, 1.07], [0.38, 1.33, 6.68], [5.64, 2.43, 3.73], [7.18, 5.74, 3.11], [9.38, 11.3, 10.23], [6.6, 7.66, 8.84], [3.53, 4.65, 0.07], [0.72, 7.39, 11.21]], "Si": [[6.28, 9.83, 5.79], [9.71, 7.31, 5.81], [1.31, 6.75, 6.98], [8.17, 0.73, 1.75], [7.12, 7.27, 7.42], [2.63, 4.5, 8.11], [9.38, 1.55, 10.56], [9.58, 10.07, 11.33], [8.27, 5.04, 4.06], [3.17, 0.56, 9.71], [9.89, 2.68, 3.29], [0.45, 8.53, 0.98], [4.72, 3.68, 4.04], [10.32, 2.06, 6.26], [4.75, 4.47, 1.21], [6.55, 4.32, 6.33], [6.12, 6.82, 2.44], [1.22, 0.01, 7.12], [2.6, 3.43, 10.8], [3.99, 2.56, 6.35], [0.04, 3.13, 0.7], [3.64, 11.14, 5.22], [3.01, 9.85, 0.34], [8.96, 3.68, 8.34]]}}, "density": {"method": "The volume that VASP's r²SCAN+rVV10 gave after the learned potential's quench.", "known_error": "It was 4% from the measured density (root mean square) in 45 oxide glasses and dense films.", "g_per_cm3": 2.57}, "thermal_conductivity": {"method": "Calculated by the harmonic theory of Allen and Feldman, in r²SCAN+rVV10 without spin, by our plane-wave PAW DFT code. That relaxed the cell's atoms again at its volume, to 0.003 eV/Å, and found its force constants by perturbation theory, at 500 eV and Γ. They were interpolated to 4×4×4 wavevectors, with the long-ranged forces of the Born charges. A mode's diffusivity sums its couplings to the others by the heat flux, and we gave that sum's delta function a Gaussian's standard deviation of 1.3 meV, which is four spacings of the lower half of the modes. The modes have Bose–Einstein statistics, and the structure is frozen at every temperature. Anharmonicity, the long free paths of sound waves, any electrons' heat and a film's interfaces are left out.", "known_error": "It usually reads low, and it failed its check on films. For about 55 bulk oxide glasses at room temperature, it gave a median 0.8 of the measured value, and 0.65 to 1.1 for eight in ten. About a quarter of those were measured as diffusivities, which we multiplied by our own heat capacities. For 19 oxide and nitride films the median was 0.8 too, but that range was 0.5 to 1.6, and it predicted the changes between one laboratory's films no better than assuming none. In–Zn and In–Ga–Zn oxides read 0.45 to 0.75, and no oxide of Hf or Zr could be checked. Other temperatures are nearly unchecked, and the cold values can be much lower still, as Si₃N₄'s was at 100 K.", "at_300_k_w_per_m_k": 0.756, "along_x_y_and_z_at_300_k_w_per_m_k": [0.753, 0.751, 0.765], "by_temperature_w_per_m_k": {"100 K": 0.426, "150 K": 0.56, "200 K": 0.649, "250 K": 0.711, "300 K": 0.756, "400 K": 0.819, "500 K": 0.858, "600 K": 0.883}}, "dielectric_response": {"method": "Perturbation theory in r²SCAN+rVV10 by our DFT code, on a shifted 2×2×2 mesh, with the ions' part from the harmonic modes at Γ. One soft mode can dominate that part in a cell.", "known_error": "These weren't themselves checked against measurements. In 356 oxide cells both constants were a median 2% above those of a method in VASP, whose static constant erred by about 25% against measured oxides. That one was 1.6 to 1.8 times too high for five of nine films with much La or Zr, and only 0.4 to 0.6 of the four highest measured constants, those of Nb₂O₅, SrTa₂O₆, LaLuO₃ and a bismuth borate.", "electronic_dielectric_constant": 2.42, "static_dielectric_constant": 6.79, "mean_born_charges_e": {"Ca": 2.31, "K": 1.19, "O": -1.7, "Si": 3.09}}, "run_times": ["r²SCAN+rVV10 relaxation, perturbation theory with a field and Allen–Feldman sums in our DFT code (100 atoms): 471 s on 16 vCPUs (AMD EPYC)."]}